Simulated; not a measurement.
{"formula": "Ba2InGaO5", "space_group": "Imma", "property": "point defect", "of": {"defect": "Ga vacancy"}, "method": {"name": "r²SCAN supercell at one k-point, searched from several starting structures in PBEsol, corrected for its size, and set against HSE06's band edges", "program": "VASP 6.6.1, with our DFT code for the band edges and the permittivity, and pydefect 0.10.1 for the correction", "known_error": "This sort of defect wasn't checked systematically, but donors' levels deeper than 0.1 eV were 0.4 eV from measured ones on average, and anion vacancies' 0.6 eV, and localised holes were up to 0.8 eV too deep; formation energies were 0.5 eV off for Schottky and Frenkel pairs, nearly all in halides, and a like calculation of neutral oxygen vacancies was 0.8 eV off."}, "notes": ["Charges from +3 to −3 were calculated, in a supercell of 90 atoms whose images lie 12.2 Å apart. There, at one mean-value k-point, away from Γ, VASP relaxed 38 defect structures with PBEsol, and then, with r²SCAN, the best at each charge that the defect held. A relaxation stops, often at its first step in the second functional, once it is predicted to gain under 4 meV more in the first or 8 meV in the second, and that gain is counted. One that runs out of steps may have up to 50 meV left. The size correction (after Kumagai and Oba) uses a static permittivity of 14.2 to 20.0 by axis.", "At a charge of −1 or above, the vacancy's holes can bond the anions around it in many ways. So further starting structures brought those anions together, or moved one towards the empty site. The most promising new structures, if any, were also relaxed in r²SCAN, and count where it finds them clearly lower. A still lower one isn't ruled out.", "The remaining notes are on the crystal's structure and ground state.", "The gap of an oxide of Zn, Cd, In or tetravalent Sn in r²SCAN is often half the real one."], "caution": "Some of these results are doubtful; see the notes after them.", "structure": {"cell": {"a": 5.939, "b": 15.535, "c": 6.136}, "sites": [["Ba", "8h", 0, 0.1191, 0.5057], ["In", "4a", 0, 0, 0], ["Ga", "4e", 0, 0.25, 0.0651], ["O", "4c", 0.25, 0.25, 0.25], ["O", "8g", 0.25, 0.0113, 0.25], ["O", "8h", 0, 0.1459, 0.9296]], "relaxed_in": "r²SCAN", "starting_structure": "a calculated one from the Materials Project"}, "values": {"host_band_gap_eV": 2.91, "stable_charges": null, "transition_levels": [{"charges": "+1/0", "above_valence_band_eV": 0.41, "below_conduction_band_eV": 2.5}, {"charges": "0/-1", "above_valence_band_eV": null, "below_conduction_band_eV": null}, {"charges": "-1/-2", "above_valence_band_eV": null, "below_conduction_band_eV": null}, {"charges": "-2/-3", "above_valence_band_eV": 1.54, "below_conduction_band_eV": 1.36, "kind": "hole localised at the defect"}], "formation_energy_with_fermi_level_at_valence_band_top_eV": {"+3": 2.83, "+2": 2.22, "+1": 2.12, "0": 2.53, "-1": null, "-2": 5.23, "-3": 6.78}, "formation_energy_with_fermi_level_in_mid_gap_eV": null, "growth_for_these_energies": {"favours_the_defect": "most", "chemical_potentials_from_elements_at_0_K_eV": {"Ga": -4.56}, "in_equilibrium_with": ["O₂ gas at 1000 K and 1 bar", "solid Ba₄Ga₂O₇ from the Materials Project", "solid Ba₃In₂O₆ from the Materials Project"]}, "opposite_growth": {"chemical_potentials_from_elements_at_0_K_eV": {"Ga": -0.87}, "in_equilibrium_with": ["solid Ba₄Ga₂O₇ from the Materials Project", "solid Ba₃Ga₄O₉ from the Materials Project", "solid BaIn₄ from the Materials Project"], "adds_to_formation_energy_eV": 3.7}, "unpaired_electrons": {"+1": 2, "0": 1, "-1": 0, "-2": 1, "-3": 0}}, "ground_state": {"method": "r²SCAN", "program": "our DFT code", "energy_above_hull_meV_per_atom": 0, "magnetic_order": "none"}, "notes_on_the_results": {"notes": ["Aligned by the mean electrostatic potential, HSE06's valence-band top lies 0.60 eV below r²SCAN's, and its conduction-band bottom 0.23 eV above r²SCAN's, whose gap is 2.08 eV with the supercell's settings. Unless it is said below, a deep level stays put while those edges move, so its depth changes by that edge's shift.", "At the level (−2/−3) the hole is localised on a single O (one with 4 Ba and 1 In neighbours). Its energy is taken from the orbital that it empties, in the distorted cell with that orbital filled, since r²SCAN would spread it out, and moves with the valence-band top from r²SCAN to HSE06.", "At a charge of −3, its 4 nearest O (at first 1.82 to 1.87 Å away) move about 0.2 Å outwards. At a charge of 0, with one unpaired electron and 94% of the atoms' spin on two O, one O atom nearby moves 2.0 Å, and then has 1 O at 1.34 Å. At a charge of +1, with two unpaired electrons and 80% of the atoms' spin on two O, one O atom nearby moves 1.0 Å towards the site, and then has 1 O at 1.27 Å, while one other O atom moves 1.0 Å towards the site. At a charge of −2 the defect has the localised hole. 78% of its orbital is on one O, with 7% on another O nearby. The first O's bond to In, of 2.07 Å, lengthens by 0.11 Å, and its 4 bonds to Ba, of 2.57 to 3.09 Å, lengthen by between 0.05 and 0.25 Å.", "At a charge of +3 it or the atoms near it can rearrange, but the best such structure that was found misses being stable by 0.71 eV where it comes nearest: one O atom nearby moves 1.7 Å, into the empty site, and then has 2 O at 1.38 to 1.62 Å, while one other O atom moves 1.7 Å, and 4 atoms have between them formed 2 O–O bonds of 1.38 Å.", "The following capture's numbers are only for information, and aren't settled, since the energy of one of its two charges isn't. At a charge of 0 the defect can capture an electron from the conduction-band bottom, which frees 1.46 eV. The atoms then move, by 4.7 amu^½ Å in mass-weighted distance, and give 1.35 eV to phonons, so the emission peaks at 0.10 eV. Of that relaxation, 0.36 eV is the correction for the cell's size, mostly for the ions' polarisation beyond it. The motion and its forces are only those within the cell. By the forces that set off that motion, the phonons' mean energy is 78 meV, and so the Huang–Rhys factor is 17. That makes the band 0.77 eV wide at half its height in the cold, and 0.80 eV at 300 K. The two states' parabolas cross 0.00 eV up, which is the classical barrier to capture without light. Any error in HSE06's gap passes into these energies. This capture is at the level (0/−1), 1.45 eV above the valence-band top and 1.46 eV below the conduction-band bottom. That isn't among the levels above, since the state at a charge of −1 misses being stable by 0.10 eV where it comes nearest. In that state, one O atom nearby moves 2.2 Å, into the empty site, and then has 1 O at 1.51 Å.", "The closed shell at a charge of −1 came out unstable beside a stable open one, from whose structure it wasn't started. So a lower form or spin of it may have been missed, and its energy and levels aren't settled. That charge may be the lowest in mid-gap, so the energy there isn't settled.", "These numbers aren't settled, and are only for information. The charges that came out stable are +1, 0, −2 and −3. With the Fermi level at the valence-band top, the formation energy came out at 3.98 eV at a charge of −1. Counted from the valence-band top, the runs put the level (0/−2) at 1.35 eV. In mid-gap the formation energy came out at 2.33 eV.", "O₂ is taken as no richer than at 1000 K and 1 bar, and all else is at 0 K. With the Fermi level less than 0.65 eV below the conduction-band bottom its energy is below zero, so it would form until it had pushed the Fermi level back.", "At a charge of +2, where it isn't stable, the last carriers may be the band's own, which only so small a cell holds near the defect. The level (+1/0) lies inside r²SCAN's own valence band, and would leave the gap if it moved with that edge to HSE06's. Each charge's spin was chosen at a k-point that splits degenerate levels, and in PBEsol unless another came close there, so a higher one may be the true one. Only the nearest neighbours are listed, so longer bonds may be left out. HSE06 often makes so wide a gap too narrow, by a few tenths of an eV or, in the widest, by over 2 eV, so levels may lie further from one edge or both than is given, and one just inside the true gap may be missed. The edges' error also passes into the formation energies of charged states, and of those with a shallow or localised carrier.", "The remaining notes are on the crystal's structure and ground state.", "The crystal's relaxation began in space group Ima2 with 18 atoms in the primitive cell, and ended within 0.03 Å of the higher symmetry of space group Imma."]}, "run_times": {"this_property": ["Our DFT code, r²SCAN single point, 2 runs (18 atoms): 20 s (32 k-points) and 43 s (144 k-points) on 4 vCPUs (AMD EPYC).", "Our DFT code, HSE06 single point (18 atoms, 32 k-points): 62 s on 16 vCPUs (AMD EPYC).", "Our DFT code, r²SCAN single point with band energies (18 atoms, 64 k-points, bands at 4 k-points): 27 s on 4 vCPUs (AMD EPYC).", "Our DFT code, r²SCAN DFPT Γ-point phonons, permittivity and Born charges with their ground state (18 atoms, 64 k-points, further k-points of its own for the field's response): 2.1 min on 16 vCPUs (Intel Xeon).", "pydefect, finite-size charge corrections, 50 runs: 2 to 4 s each on 4 vCPUs, summing to 2.0 min.", "Its runs, timed or not, include those on the perfect crystal, and any on an element, but not those behind its hull of competing phases."]}}